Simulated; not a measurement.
{"formula": "BaSrGa", "space_group": "I4mm", "property": "electric field gradients and quadrupole couplings", "method": {"name": "r²SCAN+rVV10", "program": "dft", "known_error": "These runs use the DFT code's usual PAW data, as the ground state did."}, "notes": ["The gradients are for atoms at rest. Vzz is the tensor's principal value of largest size. A coupling is the size of eQVzz/h, for the isotope's tabulated quadrupole moment Q (Stone, IAEA, INDC(NDS)-0833, 2021)."], "caution": "Some of these results are doubtful; see the notes after them.", "values": {"sites": {"Ba": {"Vzz_1e21_V_per_m2": -1.14, "asymmetry": 0.0, "isotope": "137Ba", "quadrupole_coupling_size_MHz": 6.5, "highest_NQR_line_MHz": 3.25}, "Sr": {"Vzz_1e21_V_per_m2": 3.73, "asymmetry": 0.0, "isotope": "87Sr", "quadrupole_coupling_size_MHz": 27.5, "highest_NQR_line_MHz": 4.59}, "Ga": {"Vzz_1e21_V_per_m2": -2.49, "asymmetry": 0.0, "Vzz_axis": "along c", "isotope": "69Ga", "quadrupole_coupling_size_MHz": 10.3, "highest_NQR_line_MHz": 5.14}}}, "structure": {"cell": {"a": 4.018, "c": 14.702}, "sites": [["Ba", "2a", 0, 0, 0], ["Sr", "2a", 0, 0, 0.2519], ["Ga", "2a", 0, 0, 0.6368]], "relaxed_in": "r²SCAN+rVV10", "starting_structure": "a calculated one from the Alexandria database"}, "ground_state": {"method": "r²SCAN+rVV10", "program": "dft", "energy_above_hull_meV_per_atom": 37, "magnetic_order": "ferromagnetic", "kind_of_order_is_decided_in_this_method": false}, "notes_on_the_results": {"notes": ["By Löwdin's projections in the DFT code, Ga's p orbital along the axis of Vzz holds 0.85 electrons, and the two across it 0.67 each on average. These counts move charge from anions to cations, so they compare only between sites with like neighbours, and to about 0.03 electron. In our tests an imbalance of under 0.2 electron followed the gradient poorly.", "At Ba and Sr, a coarser mesh of k-points may change the gradient by up to a quarter, or by 0.04 × 10²¹ V/m² where it is small.", "The remaining notes are on the crystal's structure and ground state.", "The magnetic order is undecided, since no order with opposed spins was tried. DFT often gives a metal weak moments that the real one lacks, so this one's may not be real."]}, "run_times": {"this_property": ["r²SCAN+rVV10 single point with electric field gradients (3 atoms, 9,000 k-points, spin-polarised): 3.0 min on 4 vCPUs (Intel Xeon).", "r²SCAN+rVV10 single point with electric field gradients on a coarser k-mesh as a check (3 atoms, 3,200 k-points, spin-polarised): 1.7 min on 4 vCPUs (Intel Xeon).", "r²SCAN+rVV10 single point, 2 runs (3 atoms, 1,728 k-points, spin-polarised): 2.4 to 2.7 min each on 4 vCPUs (AMD EPYC).", "Together these used 39 vCPU-minutes."]}}